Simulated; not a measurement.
{"formula": "MgCuSb", "space_group": "F-43m", "property": "phonon-limited electrical resistivity", "method": {"name": "Harmonic phonons and their coupling to the electrons by linear response in r²SCAN, without spin–orbit coupling, and then the Boltzmann equation, whose result our own script scales to the converged plasma energy", "program": "dft", "known_error": "In our tests it gave 0.35 to 1.6 times the measured resistivities of 37 compounds, and typically 0.85 times."}, "notes": ["The mesh of phonons stands for a supercell 13 Å wide. The electrons' smearing of 0.4 eV, with which the phonons were calculated, can hide a weak charge-density wave. For the sums over the Fermi surface, the phonons and their coupling were interpolated onto a much denser mesh.", "The wire is a square one along an edge of the cubic cell, whose walls scatter every electron diffusely. Wires in other directions may differ: in our two tests on cubic metals, they gave up to 7% more in NiAl, and about twice as much in ReO₃.", "In our tests on 20 superconductors, λ in r²SCAN was typically 1.5 times the value inferred from experiment."], "caution": "Some of these results are doubtful; see the notes after them.", "structure": {"cell": {"a": 6.186}, "sites": [["Mg", "4a", 0, 0, 0], ["Cu", "4c", 0.25, 0.25, 0.25], ["Sb", "4b", 0.5, 0.5, 0.5]], "relaxed_in": "r²SCAN", "starting_structure": "a measured one from the Crystallography Open Database"}, "values": {"resistivity_300K_microohm_cm": 26, "resistivity_rise_300K_percent_per_K": 0.36, "resistivity_77K_microohm_cm": 4.3, "resistivity_of_8nm_wire_along_best_of_three_axes_300K_microohm_cm": 80, "current_weighted_mean_free_path_300K_nm": 27, "drude_lifetime_300K_fs": 40, "electronic_thermal_conductivity_by_wiedemann_franz_300K_W_per_m_K": 28, "plasma_energy_eV": 2.2, "root_mean_square_fermi_speed_1e6_m_per_s": 0.58, "states_of_both_spins_at_fermi_level_per_eV_per_atom": 0.11, "electron_phonon_coupling_lambda": 0.11, "transport_electron_phonon_coupling": 0.11, "phonon_energy_below_which_half_of_the_transport_coupling_lies_meV": 15, "phonon_energy_below_which_half_of_the_resistivity_at_77K_lies_meV": 12}, "ground_state": {"method": "r²SCAN", "program": "dft", "energy_above_hull_meV_per_atom": 0, "magnetic_order": "none"}, "notes_on_the_results": {"notes": ["In μΩ cm, the resistivity is 1207 times the transport coupling, λ_tr, over the square of the plasma energy in eV, times 0.96 for how fully 300 K excites the phonons, and times 0.98 for the rest: the current favours the states that scatter least, and the bands change within kT of the Fermi level. The rise with temperature and the value at 77 K are by Ziman's formula, which at 77 K lay 10 to 80% above the full Boltzmann equation in our tests.", "The mean free path isn't scaled to the converged plasma energy, and its convergence with the mesh for the Fermi surface wasn't checked. With an eighth of the points on the mesh for the Fermi surface, the resistivity comes out 3% lower, and the wire's differs by 17%. The full mesh's density of states is within 3% of the converged one. The phonons' own mesh wasn't refined. The phonons were calculated directly at none of the wavevectors that would double the primitive cell, so an instability there could be missed."]}, "run_times": {"this_property": ["r²SCAN single point (3 atoms, 6×6×6 k-mesh): 5 s on 4 vCPUs (AMD EPYC).", "r²SCAN relaxation, 2 runs (3 atoms, 2 steps): 8 s (15×15×15 k-mesh) and 9 s (9×9×9 k-mesh) on 4 vCPUs (AMD EPYC).", "r²SCAN DFPT electron–phonon coupling with its ground state, Boltzmann resistivity and Eliashberg equations (3 atoms, 9×9×9 k-mesh, 3×3×3 q-mesh, 22×22×22 fine k- and q-mesh): 7.4 min on 16 vCPUs (AMD EPYC).", "Together these used 2.0 vCPU-hours."]}}